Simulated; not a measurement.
{"formula": "Rb3NpS4", "space_group": "P2/c", "property": "altermagnetism and spin splitting", "method": {"name": "r²SCAN+rVV10", "program": "dft", "known_error": "Its classing of a given order agreed with a second analysis for all 137 antiferromagnets in our tests, so it is as sure as the calculated order and structure."}, "notes": ["These values belong to the calculated collinear order, which may well not be the real one, and another order would have others.", "The values leave out spin–orbit coupling.", "The remaining notes are on the crystal's structure and ground state.", "A partly filled 5f shell has several states in r²SCAN, and a calculation can end in one that is up to 0.1 eV per atom above the lowest, with another gap and another ranking of the magnetic orders.", "The moments on neptunium are the spins alone, without the orbital moment, which opposes the spin and is usually as large or larger. The real moments on neptunium, and their order, may be quite different, or they may vanish.", "r²SCAN puts the filled 5f levels of neptunium too high and the empty ones too low, so the real gap may be much wider than r²SCAN's.", "r²SCAN+rVV10 can choose the wrong magnetic order, or give one to a crystal that really has none."], "caution": "The crystal's structure or ground state is in some doubt; see the notes after the results.", "structure": {"cell": {"a": 8.036, "b": 9.012, "c": 7.219, "beta": 109.18}, "sites": [["Rb", "2e", 0, 0.1071, 0.25], ["Rb", "2e", 0, 0.6128, 0.25], ["Rb", "2f", 0.5, 0.3902, 0.25], ["Np", "2f", 0.5, 0.8858, 0.25], ["S", "4g", 0.2864, 0.3119, 0.5524], ["S", "4g", 0.3186, 0.0985, 0.0023]], "relaxed_in": "r²SCAN+rVV10", "starting_structure": "a calculated one from the Alexandria database"}, "values": {"is_altermagnet": false, "largest_spin_moment_within_a_sphere_μB": 2.42}, "ground_state": {"method": "r²SCAN+rVV10", "program": "dft", "energy_above_hull_meV_per_atom": 44, "magnetic_order": "antiferromagnetic", "kind_of_order_is_decided_in_this_method": false}, "notes_on_the_results": {"notes": ["In the calculated order, spins are parallel out to 7.83 Å, and opposed in all of the Np–Np pairs at 7.92 Å and in all at 8.04 Å. The real crystal's pattern can be another.", "It isn't an altermagnet, since a translation takes one spin's atoms to the other's, which makes the two spins' bands the same at every k-point. None of the orders that were searched is one.", "The remaining notes are on the crystal's structure and ground state.", "The magnetic order is undecided, since the lowest states are too close to rank with confidence.", "The ground state's band edges weren't searched for again with spin–orbit coupling, so its gap with that may be too wide."]}}